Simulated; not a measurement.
{"formula": "BaHgSe2", "space_group": "Pmc2_1", "property": "band gap under pressure", "method": {"name": "r²SCAN+rVV10, from cells of slightly less and more volume with the shape and atoms relaxed, at 0 K", "program": "dft", "known_error": "In our tests of r²SCAN on nine mostly stiff crystals without moments, the gap's dE/d ln V was on average 1.0 eV from the measured one and its dE/dP 7 meV per GPa, though a soft crystal's error per GPa can be many times that."}, "notes": ["The slopes leave out spin–orbit coupling, which can change them.", "The remaining notes are on the crystal's structure and ground state.", "Without spin–orbit coupling, a narrow gap in r²SCAN+rVV10 of a compound of Sb, Te, Hg or Tl can be too wide as well as too narrow."], "caution": "Some of these results are doubtful; see the notes after them.", "structure": {"cell": {"a": 4.374, "b": 14.906, "c": 7.608}, "sites": [["Ba", "2a", 0, 0.1012, 0], ["Ba", "2a", 0, 0.3916, 0.3201], ["Hg", "2b", 0.5, 0.1433, 0.5066], ["Hg", "2b", 0.5, 0.3515, 0.8395], ["Se", "2a", 0, 0.2263, 0.621], ["Se", "2b", 0.5, 0.0164, 0.2755], ["Se", "2b", 0.5, 0.2603, 0.1116], ["Se", "2b", 0.5, 0.4701, 0.6113]], "relaxed_in": "r²SCAN+rVV10", "starting_structure": "a measured one from the Crystallography Open Database"}, "values": {"gap_slope_with_pressure_meV_per_GPa": -9.9, "gap_slope_with_log_volume_eV": 0.37, "least_direct_gap_slope_with_log_volume_eV": 0.16, "hydrostatic_bulk_modulus_GPa": 37.1}, "ground_state": {"method": "r²SCAN+rVV10", "program": "dft", "energy_above_hull_meV_per_atom": 0, "band_gap_eV": 1.16, "band_gap_with_spin_orbit_eV": 1.08, "magnetic_order": "none"}, "notes_on_the_results": {"notes": ["With 2% less and more volume (steps of 0.02 in ln V), and the shape and atoms relaxed, the pressure changes by +0.78 and −0.71 GPa, which is a bulk modulus of 37.1 GPa. Each 1% of volume changes a by 0.32%, b by 0.33% and c by 0.35%.", "The r²SCAN+rVV10 gap changes by −8 meV when squeezed and by +6 meV when stretched, so dE/d ln V is 0.37 eV and dE/dP is −9.9 meV per GPa.", "The least direct gap changes by −4 meV when squeezed and by +2 meV when stretched, so its dE/d ln V is 0.16 eV and its dE/dP is −4.3 meV per GPa.", "A slope of under 1 eV in the volume is within the method's error, so even its sign is unsure."]}, "run_times": {"this_property": ["r²SCAN+rVV10 relaxation in a fixed cell, 6 runs (16 atoms, 80 k-points): from 41 s (3 steps) to 1.9 min (5 steps) on 16 vCPUs (Intel Xeon), summing to 6.7 min.", "r²SCAN+rVV10 single point with band energies, 3 runs (16 atoms, 24 k-points, bands at 27 k-points): 19 to 29 s each on 16 vCPUs (Intel Xeon), summing to 67 s.", "Together these used 2.1 vCPU-hours."]}}